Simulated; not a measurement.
{"material": "amorphous Nb₀.₉Ga₀.₁O₂.₄ on GaN", "family": "amorphous insulators on GaN and silicon carbide", "design": {"channel": "GaN", "host": "Nb", "guest": "Ga", "share": 0.1, "nitrogen": 0}, "what": "one cell of amorphous Nb₀.₉Ga₀.₁O₂.₄", "formula": "Ga3Nb27O72", "method": "Quenched from the melt with the learned potential PET-MAD, which also gave the vibrations, and relaxed with its cell in r²SCAN (our DFT code). The gap with vibrations is from one snapshot, so its difference from the gap at rest is noisy. A gap is at Γ. It passes over one filled level for every 20 anions, and up to as many empty ones that are spread over fewer than ten atoms. Our DFT code is version 0.2.0, and VASP is version 6.6.1, in our patched build r10. PET-MAD gives forces in two ways, as the gradient of its energy and by a quicker direct prediction, which needn't agree with it. This cell was quenched with the gradient, and the glasses in the method's own check against measurements with the direct forces. The optical permittivity is from r²SCAN in VASP.", "check_against_measurements": {"summary": "Barriers for holes were compared with 18 photoemission values from three groups, mostly of simple oxides on GaN. A change of insulator within one group's values was 0.63 eV off, against 1.03 eV for predicting no change, but among the metal oxides alone it was hardly better than predicting no change. Barriers for electrons failed the same check (1.6 eV off, no better than no change), and oxynitrides, the interface's own dipole and the other properties are unchecked.", "properties": {"barrier for holes": {"bar": "missed, with an error in a change of 0.63 eV, where 0.5 was allowed and predicting no change gives 1.03", "least_change_taken_as_resolved": "0.65 eV"}}, "failed": {"barrier for electrons": "an error in a change of 1.63 eV, against a bar of 0.50 and 1.60 for predicting no change"}}, "known_limit": "Against 12 measured cases on GaN and SiC, ten of this method's conduction edges were within about 0.8 eV, as often high as low. MgO's was about 3 eV too low, and that of an oxide of Al and Ti 1.5 eV too high. So a change in the barrier for electrons between insulators was no better than predicting none.", "caveats": ["By our own rule, a cell is partly crystallised if its cations' strongest Bragg peak is over half a perfect crystal's. Glassy ones have 0.15 to 0.4 of it, and some lie between.", "The hybrid's gaps of these glasses can miss those of real films by about 2 eV either way. Silica's is 9.9 eV against a measured 8.9 (Afanas'ev and Stesmans, 2000), and MgO's barriers on GaN are 2.3 eV for holes and 0.1 for electrons, against a measured 1.2 and 2.8 (Supardan and colleagues, 2019)."], "quench_ps": 14.1, "partly_crystallised": false, "density_g_cm3": 4.017, "optical_permittivity_zz": 4.106, "gap_ev": {"r2scan": 3.577, "hse06": 4.602, "dielectric_dependent_pbe0": 5.308, "dielectric_dependent_pbe0_with_vibrations": 5.125}, "cations": {"Ga": {"anions_around": 4.0, "median_bond_angstrom": 1.842}, "Nb": {"anions_around": 5.222, "median_bond_angstrom": 1.942}}, "largest_force_left_ev_angstrom": 0.056, "structure_from_learned_potential": {"lattice_angstrom": [[11.754, 0.0, 0.0], [0.0, 11.754, 0.0], [0.0, 0.0, 11.754]], "sites_fractional": [["Ga", 0.0265, 0.9365, 0.2867], ["O", 0.895, 0.418, 0.7123], ["Nb", 0.6719, 0.6594, 0.5425], ["O", 0.0509, 0.5662, 0.8286], ["Nb", 0.2096, 0.3514, 0.4929], ["O", 0.9976, 0.4552, 0.177], ["O", 0.7147, 0.4562, 0.1172], ["Nb", 0.0759, 0.6305, 0.5103], ["O", 0.0226, 0.7935, 0.5181], ["O", 0.9555, 0.6163, 0.6162], ["O", 0.583, 0.4746, 0.8943], ["Nb", 0.7126, 0.4204, 0.9622], ["O", 0.9342, 0.2238, 0.1092], ["O", 0.3612, 0.5951, 0.8098], ["O", 0.3467, 0.3766, 0.9379], ["Nb", 0.3832, 0.7367, 0.5017], ["Nb", 0.5547, 0.1352, 0.3759], ["Nb", 0.6689, 0.9833, 0.6286], ["Ga", 0.3208, 0.2231, 0.7441], ["Nb", 0.3117, 0.2765, 0.0517], ["O", 0.3324, 0.08, 0.683], ["O", 0.2193, 0.201, 0.8677], ["O", 0.2559, 0.3146, 0.6405], ["O", 0.7241, 0.149, 0.3827], ["O", 0.7074, 0.0909, 0.7382], ["O", 0.0322, 0.6058, 0.3684], ["O", 0.4169, 0.5672, 0.0578], ["O", 0.8477, 0.8324, 0.3528], ["O", 0.9136, 0.0272, 0.2258], ["Nb", 0.0151, 0.6431, 0.1952], ["O", 0.5609, 0.1617, 0.2099], ["O", 0.3823, 0.3479, 0.1805], ["Nb", 0.8296, 0.7662, 0.9846], ["Nb", 0.6086, 0.2109, 0.8193], ["O", 0.2066, 0.7874, 0.7502], ["O", 0.1612, 0.2696, 0.1027], ["O", 0.8687, 0.7291, 0.8345], ["Nb", 0.3164, 0.6506, 0.142], ["Nb", 0.083, 0.1178, 0.8437], ["O", 0.5893, 0.2588, 0.9813], ["Nb", 0.9181, 0.5809, 0.7722], ["O", 0.246, 0.7181, 0.9958], ["O", 0.2288, 0.9365, 0.5271], ["Nb", 0.8347, 0.2808, 0.7077], ["O", 0.7672, 0.284, 0.8754], ["O", 0.8831, 0.9037, 0.034], ["O", 0.3463, 0.4154, 0.4446], ["O", 0.7278, 0.5797, 0.6547], ["O", 0.5792, 0.49, 0.2822], ["Nb", 0.3137, 0.7385, 0.8591], ["O", 0.9473, 0.2402, 0.3325], ["O", 0.7253, 0.6788, 0.0773], ["O", 0.023, 0.0622, 0.976], ["O", 0.814, 0.0108, 0.5528], ["O", 0.9788, 0.0033, 0.43], ["Nb", 0.7057, 0.5943, 0.2172], ["O", 0.7172, 0.6097, 0.4047], ["O", 0.167, 0.596, 0.1645], ["O", 0.3655, 0.9074, 0.831], ["Nb", 0.0427, 0.3166, 0.2117], ["Nb", 0.2737, 0.9341, 0.6939], ["O", 0.5516, 0.0657, 0.8906], ["O", 0.237, 0.6724, 0.505], ["O", 0.3933, 0.8308, 0.623], ["O", 0.8554, 0.6048, 0.2426], ["O", 0.4761, 0.7548, 0.923], ["O", 0.6767, 0.2945, 0.687], ["O", 0.4219, 0.8231, 0.3789], ["Nb", 0.5656, 0.1132, 0.063], ["O", 0.5842, 0.8912, 0.7308], ["Nb", 0.511, 0.8563, 0.2314], ["Ga", 0.4324, 0.5054, 0.9132], ["O", 0.115, 0.4683, 0.5367], ["Nb", 0.888, 0.0742, 0.0798], ["O", 0.1255, 0.0017, 0.7488], ["Nb", 0.885, 0.8665, 0.4905], ["O", 0.8809, 0.2295, 0.558], ["O", 0.149, 0.3429, 0.3298], ["O", 0.3932, 0.144, 0.0489], ["Nb", 0.241, 0.0528, 0.4209], ["O", 0.4691, 0.2581, 0.7728], ["O", 0.3902, 0.0887, 0.3844], ["Nb", 0.5472, 0.8902, 0.8913], ["O", 0.6912, 0.8517, 0.9285], ["O", 0.366, 0.7989, 0.173], ["O", 0.3666, 0.5748, 0.2835], ["O", 0.0464, 0.7937, 0.2351], ["O", 0.6013, 0.7324, 0.2417], ["O", 0.1756, 0.1827, 0.4787], ["O", 0.9545, 0.6782, 0.0535], ["Nb", 0.8749, 0.1404, 0.4272], ["O", 0.5722, 0.0571, 0.5331], ["O", 0.532, 0.9448, 0.0806], ["Nb", 0.4398, 0.4293, 0.3073], ["O", 0.7313, 0.0895, 0.0557], ["O", 0.9628, 0.1924, 0.7773], ["O", 0.8195, 0.5132, 0.9034], ["O", 0.1659, 0.0091, 0.2892], ["O", 0.733, 0.8166, 0.5662], ["O", 0.5074, 0.6404, 0.5333], ["O", 0.5144, 0.2855, 0.3846], ["O", 0.5767, 0.972, 0.3121]]}, "structure_after_r2scan": {"lattice_angstrom": [[11.762, -0.057, -0.155], [-0.057, 11.716, -0.097], [-0.155, -0.097, 11.61]], "sites_fractional": [["Ga", 0.0285, 0.9398, 0.2879], ["O", 0.8939, 0.4133, 0.7139], ["Nb", 0.6745, 0.6575, 0.5466], ["O", 0.0481, 0.5687, 0.8301], ["Nb", 0.2142, 0.358, 0.4992], ["O", 0.996, 0.4572, 0.1752], ["O", 0.7153, 0.4552, 0.1211], ["Nb", 0.0758, 0.6316, 0.515], ["O", 0.0252, 0.7926, 0.5173], ["O", 0.9503, 0.6159, 0.6149], ["O", 0.5813, 0.4756, 0.8929], ["Nb", 0.7106, 0.4216, 0.9634], ["O", 0.9353, 0.2217, 0.1091], ["O", 0.3557, 0.589, 0.8001], ["O", 0.3488, 0.3724, 0.9292], ["Nb", 0.3831, 0.7343, 0.4945], ["Nb", 0.558, 0.1424, 0.3803], ["Nb", 0.6737, 0.9803, 0.6297], ["Ga", 0.3217, 0.2255, 0.7522], ["Nb", 0.3087, 0.2758, 0.0448], ["O", 0.3225, 0.0816, 0.6869], ["O", 0.2211, 0.1979, 0.8761], ["O", 0.2628, 0.3215, 0.648], ["O", 0.7271, 0.1528, 0.384], ["O", 0.7189, 0.0828, 0.7463], ["O", 0.0355, 0.6008, 0.3699], ["O", 0.4139, 0.5655, 0.0535], ["O", 0.8411, 0.8339, 0.3525], ["O", 0.9102, 0.0318, 0.2343], ["Nb", 0.0157, 0.6422, 0.1979], ["O", 0.5616, 0.1636, 0.2119], ["O", 0.3791, 0.3515, 0.178], ["Nb", 0.8265, 0.7625, 0.9858], ["Nb", 0.6129, 0.2057, 0.8172], ["O", 0.2002, 0.7828, 0.7389], ["O", 0.1607, 0.2734, 0.1001], ["O", 0.8649, 0.7289, 0.8338], ["Nb", 0.3158, 0.6509, 0.1374], ["Nb", 0.0827, 0.1123, 0.8526], ["O", 0.5921, 0.2582, 0.9806], ["Nb", 0.9143, 0.5792, 0.7712], ["O", 0.2434, 0.7134, 0.9868], ["O", 0.2252, 0.941, 0.5221], ["Nb", 0.8377, 0.2732, 0.7065], ["O", 0.7654, 0.2858, 0.8735], ["O", 0.8796, 0.9014, 0.0405], ["O", 0.3497, 0.4229, 0.4489], ["O", 0.7265, 0.5755, 0.6604], ["O", 0.5758, 0.4938, 0.2812], ["Nb", 0.3087, 0.7332, 0.8496], ["O", 0.9517, 0.2431, 0.3322], ["O", 0.7229, 0.6764, 0.0777], ["O", 0.0251, 0.0551, 0.9841], ["O", 0.8137, 0.0101, 0.5479], ["O", 0.9842, 0.002, 0.4342], ["Nb", 0.7054, 0.5956, 0.2206], ["O", 0.7216, 0.6071, 0.4085], ["O", 0.1665, 0.5984, 0.1619], ["O", 0.3603, 0.9037, 0.8286], ["Nb", 0.0454, 0.32, 0.2115], ["Nb", 0.2669, 0.9332, 0.6903], ["O", 0.5517, 0.0638, 0.8866], ["O", 0.2375, 0.6708, 0.5025], ["O", 0.3874, 0.8301, 0.6179], ["O", 0.856, 0.6093, 0.2444], ["O", 0.4736, 0.7488, 0.9126], ["O", 0.6802, 0.2792, 0.6777], ["O", 0.4176, 0.8269, 0.3742], ["Nb", 0.5633, 0.1138, 0.0626], ["O", 0.582, 0.8888, 0.7261], ["Nb", 0.5107, 0.8577, 0.2319], ["Ga", 0.431, 0.5048, 0.907], ["O", 0.1167, 0.4703, 0.5452], ["Nb", 0.8857, 0.072, 0.0824], ["O", 0.1212, 0.9961, 0.7545], ["Nb", 0.886, 0.866, 0.4913], ["O", 0.8926, 0.2246, 0.5583], ["O", 0.1526, 0.3497, 0.3312], ["O", 0.3929, 0.1451, 0.0479], ["Nb", 0.243, 0.0601, 0.4203], ["O", 0.4742, 0.254, 0.769], ["O", 0.3925, 0.0962, 0.3883], ["Nb", 0.5447, 0.8865, 0.8878], ["O", 0.6876, 0.8479, 0.9282], ["O", 0.3669, 0.8006, 0.1631], ["O", 0.367, 0.5812, 0.284], ["O", 0.0462, 0.7945, 0.2417], ["O", 0.6029, 0.7357, 0.2449], ["O", 0.1775, 0.1892, 0.4803], ["O", 0.9522, 0.6777, 0.0547], ["Nb", 0.8809, 0.1392, 0.4219], ["O", 0.5783, 0.062, 0.5375], ["O", 0.531, 0.9458, 0.0767], ["Nb", 0.4371, 0.4339, 0.3084], ["O", 0.73, 0.0901, 0.0568], ["O", 0.9626, 0.1877, 0.7868], ["O", 0.8171, 0.5143, 0.9048], ["O", 0.1656, 0.0179, 0.285], ["O", 0.7389, 0.8144, 0.5716], ["O", 0.5109, 0.6437, 0.5286], ["O", 0.5188, 0.2923, 0.3884], ["O", 0.575, 0.9766, 0.3129]]}, "run_times": ["r²SCAN and HSE06 on the channel's crystal in our DFT code (4 atoms): 11 s on 16 vCPUs (Intel Xeon).", "melt and quench of the insulator on the channel with PET-MAD, 10 runs (279 atoms): 585 to 1,452 s each on 16 vCPUs (AMD EPYC, Intel Xeon).", "r²SCAN relaxation of the stack in our DFT code, 10 runs (369 atoms): 603 to 1,442 s each on 16 vCPUs (Intel Xeon).", "melt, quench and vibrations of the glass with PET-MAD, on its energy's gradient, 6 runs (102 atoms): 3,285 to 3,329 s each on 4 vCPUs (AMD EPYC).", "r²SCAN relaxation of the glass in our DFT code, 6 runs (102 atoms): 168 to 467 s each on 16 vCPUs (AMD EPYC, Intel Xeon).", "levels of the glass in our DFT code, once with HSE06 and twice with dielectric-dependent PBE0, 6 runs (102 atoms): 267 to 766 s each on 16 vCPUs (AMD EPYC, Intel Xeon)."]}